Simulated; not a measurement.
{"formula": "Na2BeB2O5", "space_group": "C2/c", "property": "lattice thermal conductivity", "of": {"temperature_K": 300}, "method": {"name": "the phonons' Boltzmann equation with three-phonon, four-phonon and isotope scattering, and wave-like tunnelling between branches, on forces from r²SCAN", "program": "The DFT code, phono3py 4.13 and FourPhonon 1.3, with our own scripts for the force constants", "known_error": "In our test of r²SCAN near 300 K on 44 crystals that are bonded in three dimensions, it lay typically 13% above single crystals' measured values and 50% above polycrystals', and one in ten was off by a factor of 2."}, "notes": ["The conductivity is a mean over directions, for the perfect lattice as it is at 0 K, whether or not that survives to this temperature.", "The force constants were fitted to the forces in 70 randomly displaced supercells, with Born charges found by perturbation theory with r²SCAN.", "The strongest bonds set the cubic forces' share, which says little of a loosely held atom.", "The carriers' medians are weighted by the heat that each mode carries, and that of the free path needn't be the product of the other two. These medians follow whichever modes still carry the heat, so more scattering can raise them.", "The carriers' speed along a direction is only its part that way, and the figures that name no direction are of the mean.", "Branches are counted from the lowest at each wavevector.", "The phonons' mesh has 350 wavevectors, and a listed mode's share of the heat is that of all its equivalent wavevectors together. The modes nearest Γ also stand for the longer waves that the mesh misses, so their shares, and those of the lowest frequencies, depend on the mesh. The four-phonon rates are sampled at random, so the lifetime and share of a mode that is scattered mostly that way can be far off.", "Tunnelling between branches is in the conductivity, and is left out of the shares of the heat and of the medians.", "An element's sites are numbered in the order in which the structure lists them.", "Wavevectors q are in the reciprocal axes of the conventional cell.", "The remaining notes are on the crystal's structure and ground state.", "The gap in r²SCAN is typically 20 to 30% too narrow, by our tests."], "values": {"conductivity_W_per_m_K": 2.9, "conductivity_by_axis_W_per_m_K": {"a": 3.4, "b": 3.3, "c": 2.6}, "principal_conductivities_W_per_m_K": [1.6, 3.3, 4.0], "isotopically_pure_conductivity_W_per_m_K": 3.0, "conductivity_in_100_nm_grains_W_per_m_K": 2.5, "conductivity_by_axis_within_one_100_nm_grain_W_per_m_K": {"a": 3.0, "b": 2.9, "c": 2.1}, "frequency_below_which_heat_is_carried_in_100_nm_grains_cm-1": {"50%": 95, "90%": 423}, "percent_of_heat_by_the_lowest_three_branches_in_100_nm_grains": 51, "lattice_thermal_diffusivity_mm2_per_s": 1.2, "isochoric_heat_capacity_MJ_per_m3_K": 2.47, "heat_carriers": {"median_free_path_nm": 8.8, "median_speed_km_per_s": 3.1, "median_lifetime_ps": 2.6, "percent_of_heat_capacity_that_carries_half_the_heat": 1.3}, "heat_carriers_along_the_best_direction": {"median_speed_km_per_s": 2.5, "median_lifetime_ps": 2.6, "percent_of_heat_capacity_that_carries_half_the_heat": 0.79}, "heat_carriers_along_the_worst_direction": {"median_speed_km_per_s": 1.8, "median_lifetime_ps": 3.2, "percent_of_heat_capacity_that_carries_half_the_heat": 0.74}, "frequency_below_which_heat_is_carried_cm-1": {"50%": 81, "90%": 384}, "percent_of_heat_by_frequency_cm-1": {"0 to 100": 59, "100 to 200": 21, "200 to 300": 7, "300 to 400": 3, "400 to 500": 3, "500 to 600": 3, "over 600": 4}, "percent_of_heat_by_branch": {"1": 20, "2": 16, "3": 21, "4": 6, "5": 6, "6": 3, "7 to 60": 27}, "modes_that_carry_the_most_heat": [{"branch": 3, "at": "q = (0, 0, 1/5)", "equivalent_wavevectors": 2, "frequency_cm-1": 44, "speed_km_per_s": 6.6, "lifetime_ps": 12, "percent_of_heat": 4.3}, {"branch": 3, "at": "q = (0, 1/5, 0)", "equivalent_wavevectors": 2, "frequency_cm-1": 72, "speed_km_per_s": 8.3, "lifetime_ps": 6.7, "percent_of_heat": 4.0}, {"branch": 3, "at": "q = (0, 1/5, 1/5)", "equivalent_wavevectors": 4, "frequency_cm-1": 79, "speed_km_per_s": 7.4, "lifetime_ps": 4.2, "percent_of_heat": 3.3}, {"branch": 3, "at": "q = (1/7, 0, 0)", "equivalent_wavevectors": 2, "frequency_cm-1": 60, "speed_km_per_s": 8.0, "lifetime_ps": 5.3, "percent_of_heat": 3.0}, {"branch": 1, "at": "q = (0, 0, 1/5)", "equivalent_wavevectors": 2, "frequency_cm-1": 22, "speed_km_per_s": 4.1, "lifetime_ps": 18, "percent_of_heat": 2.3}, {"branch": 2, "at": "q = (1/7, 1/5, 0)", "equivalent_wavevectors": 4, "frequency_cm-1": 54, "speed_km_per_s": 5.0, "lifetime_ps": 4.9, "percent_of_heat": 1.8}, {"branch": 2, "at": "q = (0, 1/5, 1/5)", "equivalent_wavevectors": 4, "frequency_cm-1": 51, "speed_km_per_s": 4.5, "lifetime_ps": 6.2, "percent_of_heat": 1.8}, {"branch": 1, "at": "q = (0, 1/5, 1/5)", "equivalent_wavevectors": 4, "frequency_cm-1": 36, "speed_km_per_s": 3.2, "lifetime_ps": 12, "percent_of_heat": 1.8}], "heat_capacity_weighted_anharmonic_linewidth_percent_of_frequency": 3.1, "cubic_forces_at_classical_thermal_displacements_percent_of_harmonic": 14, "four_phonon_percent_of_heat_carrying_phonons_scattering": 20, "tunnelling_percent_of_conductivity": 15}, "structure": {"cell": {"a": 5.782, "b": 8.143, "c": 8.868, "beta": 100.28}, "sites": [["Na", "8f", 0.0148, 0.1948, 0.0749], ["Be", "4e", 0, 0.7904, 0.25], ["B", "8f", 0.1652, 0.4928, 0.6768], ["O", "4e", 0, 0.4267, 0.25], ["O", "8f", 0.1559, 0.3277, 0.6588], ["O", "8f", 0.1697, 0.0888, 0.8722]], "relaxed_in": "r²SCAN", "starting_structure": "a measured one from the Crystallography Open Database"}, "ground_state": {"method": "r²SCAN", "program": "dft", "energy_above_hull_meV_per_atom": 0, "magnetic_order": "none"}, "notes_on_the_results": {"notes": ["The direction of the lowest principal value lies 31° from the normal to a and b.", "The conductivity would be 27% higher without four-phonon scattering, and unchanged in the relaxation-time approximation.", "Our own correction for the longest sound waves, which phono3py's mesh samples poorly, gives 12% of the conductivity.", "The grains' walls are taken to scatter every phonon. The conductivity in grains includes 0.45 W/(m K) of tunnelling, which was calculated again with the walls' scattering added to the modes' widths. The values by axis within one grain include tunnelling.", "Tunnelling isn't calculated again for the mean values without four-phonon scattering and with one isotope of each element, but is held at 0.45 W/(m K).", "By the fitted force constants, the lowest optical mode at Γ is 97 cm⁻¹, moving the atoms mostly along b, with 64% of its kinetic energy on O (27% on O2 and 25% on O3), 17% on B and 11% on Na; and the lowest mode of the waves that double the cell, at q = (0, 0, 1/2), is 56 cm⁻¹, moving the atoms mostly along b, with 54% of its kinetic energy on O (23% on O3 and 21% on O2), 26% on Na and 14% on B. A mode can be low because its atoms are heavy, so these shares needn't show which atom is held most loosely.", "A separate calculation of its harmonic spectrum, by frozen waves, found no imaginary mode at its own wavevectors."]}, "run_times": {"this_property": ["Drawing of randomly displaced supercells: 2 s on 4 vCPUs (Intel Xeon).", "r²SCAN single point, 64 runs: from 6 s (60 atoms, 2×2×2 k-mesh) to 17 s (100 atoms, 2×2×2 k-mesh) on 16 vCPUs (AMD EPYC), summing to 12 min.", "r²SCAN single point, 10 runs (60 atoms, 6 k-points): 16 to 23 s each on 4 vCPUs (AMD EPYC), summing to 3.4 min.", "r²SCAN DFPT permittivity and Born charges with their ground state (20 atoms, 42 k-points, further k-points of its own for the field's response): 11 s on 16 vCPUs (AMD EPYC).", "phono3py and FourPhonon, phonon Boltzmann transport with three-phonon scattering and randomly sampled four-phonon processes, after a fit of force constants to given forces (20 atoms, 350 three-phonon q-points): 6.1 min on 16 vCPUs (Intel Xeon).", "Together these used 5.1 vCPU-hours."]}}